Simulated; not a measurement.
{"title": "On HfF₄(100) with one added HfF₄ unit, one Hf atom takes 2 hfac in exchange for the surface's halide", "sort": "ligand exchange", "process": "A model of a step in thermal atomic layer etching. Materials and reagents are varied systematically, so this pair needn't be a known or workable etch.", "surface": "HfF₄(100) with one added HfF₄ unit. The reacting atom is the added Hf. As prepared it has 6 F as neighbours, of which 2 F are terminal. But the starting surface here is a rebuilt form that a search found, 0.09 eV below the prepared one in r²SCAN+rVV10, in which the Hf atom has 6 F as neighbours.", "notation": "Each energy is that of its equation's right side less the left, so it's negative where energy is released. What isn't in square brackets is a gas. hfac is hexafluoroacetylacetonate.", "series": [{"series": "On fluorides and fluorinated surfaces, a metal atom takes 2 hfac in exchange for the surface's halide", "what_changes": "the surface", "here": "HfF₄(100) with one added HfF₄ unit"}, {"series": "On surfaces of HfF₄, a metal atom takes 2 hfac in exchange for the surface's halide", "what_changes": "the face or the site", "here": "HfF₄(100) with one added HfF₄ unit"}, {"series": "On HfF₄(100) with one added HfF₄ unit, one Hf atom takes 2 of an anionic ligand in exchange for the surface's halide", "what_changes": "the ligand", "here": "hfac"}, {"series": "On HfF₄(100) with one added HfF₄ unit, one Hf atom takes one hfac after another", "what_changes": "their number", "here": 2}], "method": {"slab": "The slab was cut from the crystal, at r²SCAN+rVV10's lattice, as a stoichiometric and nonpolar one whose ending the learned potential PET-MAD chose. Both its sides were relaxed in r²SCAN+rVV10 before its lowest atoms were held. One formula unit was then put on top, in the lowest place that the potential found, as a model of a rough surface. A search with that potential then led to a lower form of its top, which DFT confirmed and relaxed. For this record DFT relaxed all but the 54 held atoms of the slab's 165 (Hf₃₃F₁₃₂), in a periodic cell of 12.51 by 12.51 Å at 104° (1.52 nm²) that is 35 Å high.", "dft": "Plane-wave PAW DFT in our DFT code, with a cutoff of 570 eV (around which the plane waves fade out), the Γ point alone, Gaussian smearing of 0.02 eV and a dipole correction. Each gas is one molecule in a box, at the same cutoff. Structures were converged on r²SCAN+rVV10's own forces, to 0.03 eV/Å unless a doubt says otherwise, by our optimiser, in which a learned potential only chooses the next point. Each energy is then a single point with a search for lower electronic states, magnetic ones included. The values in HSE06-D3(BJ), rev-vdW-DF2, RPBE and ωB97M-V are such single points on r²SCAN+rVV10's structures, and not those methods' own minima or saddles. RPBE has no dispersion term, so can put a state that dispersion binds, as it does a large adsorbed molecule, far too high.", "search": "Each changed surface was searched with the potential PET-MAD-S 1.6, learned from r²SCAN without spin, with D3(BJ) added, in 144 to 480 relaxations from random starts, short hot dynamics, ligands placed anew and hops of anions. Only forms in which every ligand is whole and bonded to the reacting atom, and no other metal atom has moved by over 1.6 Å, were counted. Those counts include a deeper search, from new starts and with more moves of anions, for the surface with 2 hfac on its Hf atom and 2 F fewer and the surface without its Hf atom and 4 F. The vacancy was also searched without the limit on moves, which gained 0.1 eV at most. More starts were then made from these states' forms and their relatives' (with other ligands, or more or fewer, on this slab or a like one), and most were first relaxed and ranked with a second learned potential. Such a start led DFT to the given form of [the starting surface]. This record's counts and times leave out that ranking, and the starts that weren't kept. Molecules' shapes and spins were searched with the learned potential OrbMol-v2. DFT relaxed the lowest one or few of each, and its own lowest is given. A lower form may exist.", "crystal": "The bulk crystal is HfF₄ in the space group C2/c, relaxed in r²SCAN+rVV10, with a 3×3×4 mesh of k-points."}, "known_errors": ["This sort missed our check against the temperatures at which chlorosilanes and TiCl₄ begin to etch fluoride powders, which tests only an order. Over 17 cases, the energy of an atom's whole removal from one flat face in r²SCAN+rVV10 put 28 of 38 like pairs (74%) in the measured order, where the mark was 75% and chance gives 50%. Those cases rest on seven slabs, and no other ligand or sort of surface was tested.", "A search with twice the effort and another seed led DFT to a form of one of the changed surfaces over 0.1 eV lower in 11 of 46 repeated cases (by up to 1.33 eV). Those repeats were made without any deeper search. On halides, slabs with 1.5 to 2.1 times the atoms changed 12 cases' energies by 0.076 eV on average (2.1% of their mean size), and by at most 0.22. VASP, on the same structures and where it found the same total moments, changed 26 cases' energies by 0.035 eV on average (1.3% of their mean size), and by at most 0.18. A finer k-mesh changed 24 cases' energies by 0.007 eV on average (0.2% of their mean size), and by at most 0.08.", "With two or more ligands on the atom, one search alone can miss a far lower form. ", "Molecules and crystals passed our check of the changes between like cases, against measured or tabulated enthalpies, which include the vibrations that these energies lack. r²SCAN+rVV10's mean errors, with their shares of the enthalpies' mean size, were 0.17 eV (5%) for 19 sublimations of halides, 0.10 eV (9%) for 13 gaseous dimers and adducts, 0.31 eV (33%) for 9 gas reactions that each exchange two to four F for Cl (half of it from InF₃ alone) and 0.33 eV (35%) for 4 reactions that form gaseous acetylacetonates. In the first two groups its values mostly lie above the enthalpies. On r²SCAN+rVV10's structures the four shares were 4, 8, 50 and 52% in HSE06-D3(BJ); 11, 10, 39 and 46% in rev-vdW-DF2; 43, 42, 41 and 53% in RPBE; 4, 5, 35 and 24% in ωB97M-V.", "Energies are electronic ones, extrapolated to no smearing, with no zero-point, thermal or entropy terms and no spin–orbit coupling. They hold for this slab and coverage, and the slab's size wasn't varied for this case.", "These are differences between minima. No barrier was calculated, nor any decomposition of the ligands, and each gas is the one written molecule, though some would condense or form larger ones."], "values": [{"quantity": "energy to take up the last ligand from its acid", "definition": "[the surface with 1 hfac on its Hf atom and 1 F fewer] + Hhfac → [the surface with 2 hfac on its Hf atom and 2 F fewer] + HF", "eV": {"r²SCAN+rVV10": -0.63, "HSE06-D3(BJ)": -0.5, "rev-vdW-DF2": -0.34, "RPBE": 0.53, "ωB97M-V": -0.67}, "agreement": "The 4 methods with dispersion agree on the sign, and span 0.33 eV, or 52% of r²SCAN+rVV10's value. RPBE, without dispersion, has the opposite sign to r²SCAN+rVV10."}, {"quantity": "energy for the atom to leave with its ligands", "definition": "[the surface with 2 hfac on its Hf atom and 2 F fewer] → [the surface without its Hf atom and 4 F] + HfF₂(hfac)₂", "eV": {"r²SCAN+rVV10": 2.88, "HSE06-D3(BJ)": 2.4, "rev-vdW-DF2": 1.99, "RPBE": -0.41, "ωB97M-V": 2.92}, "agreement": "The 4 methods with dispersion agree on the sign, and span 0.93 eV, or 32% of r²SCAN+rVV10's value. RPBE, without dispersion, has the opposite sign to r²SCAN+rVV10."}, {"quantity": "energy for the atom to leave as its plain halide", "definition": "[the starting surface] → [the surface without its Hf atom and 4 F] + HfF₄", "eV": {"r²SCAN+rVV10": 2.21, "HSE06-D3(BJ)": 1.61, "rev-vdW-DF2": 1.27, "RPBE": -0.78, "ωB97M-V": 2.27}, "agreement": "The 4 methods with dispersion agree on the sign, and span 1.00 eV, or 45% of r²SCAN+rVV10's value. RPBE, without dispersion, has the opposite sign to r²SCAN+rVV10."}, {"quantity": "energy of the whole removal from this site", "definition": "[the starting surface] + 2 Hhfac → [the surface without its Hf atom and 4 F] + HfF₂(hfac)₂ + 2 HF", "eV": {"r²SCAN+rVV10": 1.68, "HSE06-D3(BJ)": 1.16, "rev-vdW-DF2": 0.97, "RPBE": -0.46, "ωB97M-V": 1.63}, "agreement": "The 4 methods with dispersion agree on the sign, and span 0.71 eV, or 42% of r²SCAN+rVV10's value. RPBE, without dispersion, has the opposite sign to r²SCAN+rVV10."}, {"quantity": "energy of the whole removal from the bulk crystal", "definition": "[one Hf atom's share of the bulk crystal] + 2 Hhfac → HfF₂(hfac)₂ + 2 HF", "eV": {"r²SCAN+rVV10": 2.2, "HSE06-D3(BJ)": 1.94, "rev-vdW-DF2": 1.68, "RPBE": 0.81, "ωB97M-V": 2.14}, "agreement": "The 4 methods with dispersion agree on the sign, and span 0.52 eV, or 24% of r²SCAN+rVV10's value. RPBE, without dispersion, has the same sign as r²SCAN+rVV10."}], "notes": ["HSE06-D3(BJ), rev-vdW-DF2 and above all RPBE put the prepared surface below the rebuilt one, which shifts their values wherever only one side is rebuilt.", "With 1 hfac, 1 of the surface's own F has gone to a new site, and that state's energy includes this, on which the methods can differ much.", "With 2 hfac, 1 of the surface's own F has gone to a new site, and that state's energy includes this, on which the methods can differ much."], "states": {"about": "All of these are r²SCAN+rVV10's, unless a key names another method. An atom's number is its place in the cell, and a bonded neighbour is any atom within about 1.3 times the sum of the covalent radii. A slab's gap and edges are those of the whole thin slab at its k-points, surface states and underside included, so they aren't the material's own. Where a molecule has no bound empty level, its LUMO is a state of its box. The dipole is the whole cell's, and is positive where its positive end is on top. Numbers differ from state to state. Positions are those of the reacting atom, its ligands and their bonded neighbours, or of the atoms around a vacancy, with the vacuum along +z.", "each": [{"state": "the starting surface", "formula": "Hf₃₃F₁₃₂", "other_starts_relaxed_by_dft_lie_higher_by_eV": [0.09], "bonded_neighbours_Å": {"Hf161": "F165 1.88, F150 1.98, F163 2.03, F162 2.05, F144 2.06, F164 2.07"}, "bonds_that_tie_it_to_the_surface_Å": {"Hf161": [1.98, 2.03, 2.05, 2.06, 2.07]}, "bader_charges_e": {"Hf161": 2.91}, "gap_eV": {"r²SCAN+rVV10": 5.83, "HSE06-D3(BJ)": 7.43}, "band_edges_from_the_vacuum_eV": {"r²SCAN+rVV10": {"highest_filled": -10.15, "lowest_empty": -4.32}, "HSE06-D3(BJ)": {"highest_filled": -11.32, "lowest_empty": -3.89}}, "dipole_e_Å": 0.37, "positions_Å": "F144 2.66 -0.51 17.29; F150 2.11 -2.61 18.68; Hf161 2.89 -0.89 19.29; F162 3.44 1.08 19.09; F163 0.98 -0.21 19.30; F164 4.79 -1.47 18.71; F165 3.14 -1.11 21.14"}, {"state": "the surface with 1 hfac on its Hf atom and 1 F fewer", "formula": "Hf₃₃C₅HO₂F₁₃₇", "other_starts_relaxed_by_dft_lie_higher_by_eV": [0.03, 0.05, 0.11], "bonded_neighbours_Å": {"Hf161": "F162 1.88, F163 2.05, F150 2.05, F144 2.11, O177 2.04, O165 2.08"}, "bonds_that_tie_it_to_the_surface_Å": {"Hf161": [2.05, 2.05, 2.11]}, "ligands'_bonds_to_metal_atoms_Å": ["hfac: O165–Hf161 2.08, O177–Hf161 2.04"], "rise_from_its_starting_place_Å": 0.75, "bader_charges_e": {"Hf161": 2.87, "O165": -1.22, "O177": -1.22, "sum over the ligands": -0.61}, "gap_eV": {"r²SCAN+rVV10": 3.44, "HSE06-D3(BJ)": 4.3}, "dipole_e_Å": 0.51}, {"state": "the surface with 2 hfac on its Hf atom and 2 F fewer", "formula": "Hf₃₃C₁₀H₂O₄F₁₄₂", "other_starts_relaxed_by_dft_lie_higher_by_eV": [0.13, 0.16, 0.27], "bonded_neighbours_Å": {"Hf161": "F150 2.01, F162 2.08, F144 2.19, O176 2.09, O190 2.09, O178 2.11, O164 2.11"}, "bonds_that_tie_it_to_the_surface_Å": {"Hf161": [2.01, 2.08, 2.19]}, "ligands'_bonds_to_metal_atoms_Å": ["hfac: O164–Hf161 2.11, O176–Hf161 2.09", "hfac: O178–Hf161 2.11, O190–Hf161 2.09"], "rise_from_its_starting_place_Å": 0.72, "bader_charges_e": {"Hf161": 2.85, "O164": -1.21, "O176": -1.21, "O178": -1.21, "O190": -1.21, "sum over the ligands": -1.26}, "gap_eV": {"r²SCAN+rVV10": 3.35, "HSE06-D3(BJ)": 4.19}, "band_edges_from_the_vacuum_eV": {"r²SCAN+rVV10": {"highest_filled": -7.74, "lowest_empty": -4.39}, "HSE06-D3(BJ)": {"highest_filled": -8.25, "lowest_empty": -4.06}}, "dipole_e_Å": 0.84, "positions_Å": "F144 3.53 1.15 18.96; F150 4.05 -1.24 18.43; Hf161 2.94 -0.68 20.02; F162 1.44 -0.37 18.62; O164 2.31 0.91 21.24; C165 2.93 1.92 21.69; C166 2.04 3.00 22.32; F167 2.62 4.20 22.27; F168 1.85 2.68 23.61; F169 0.85 3.06 21.73; C170 4.31 2.05 21.76; C171 5.12 0.97 21.43; C172 6.62 1.01 21.76; F173 7.33 0.36 20.85; F174 6.81 0.41 22.95; F175 7.07 2.27 21.85; O176 4.73 -0.14 20.96; H177 4.75 2.95 22.16; O178 1.19 -1.43 20.92; C179 0.85 -2.50 21.50; C180 -0.60 -2.49 22.01; F181 -1.42 -1.97 21.10; F182 -1.02 -3.72 22.32; F183 -0.65 -1.73 23.11; C184 1.67 -3.59 21.74; C185 3.00 -3.51 21.35; C186 3.89 -4.76 21.48; F187 3.83 -5.45 20.33; F188 3.45 -5.56 22.47; F189 5.15 -4.43 21.73; O190 3.57 -2.51 20.82; H191 1.29 -4.48 22.20"}, {"state": "Hhfac", "formula": "C₅H₂O₂F₆", "bonded_neighbours_Å": {"H1": "O14 1.01"}, "bader_charges_e": {"H1": 0.65, "O14": -1.16}}, {"state": "HF", "formula": "HF", "bonded_neighbours_Å": {"H1": "F2 0.92"}, "bader_charges_e": {"H1": 0.72, "F2": -0.72}}, {"state": "the surface without its Hf atom and 4 F", "formula": "Hf₃₂F₁₂₈", "other_starts_relaxed_by_dft_lie_higher_by_eV": [0.29], "bonded_neighbours_Å": {"F144": "Hf24 1.88", "F149": "Hf32 1.87", "F160": "Hf29 1.87", "Hf24": "F144 1.88, F145 1.91, F123 2.11, F118 2.12, F132 2.16, F117 2.19, F133 2.23", "Hf25": "F143 1.87, F133 2.01, F119 2.02, F110 2.02, F124 2.04, F116 2.11", "Hf32": "F149 1.87, F111 2.06, F138 2.06, F135 2.07, F115 2.09, F140 2.13, F137 2.18", "Hf27": "8 F at 2.06 to 2.13"}, "gap_eV": {"r²SCAN+rVV10": 6.04, "HSE06-D3(BJ)": 7.61}, "dipole_e_Å": 0.0, "positions_Å": "Hf24 2.93 2.69 17.87; Hf25 -0.49 0.46 17.83; Hf27 2.47 -0.37 15.09; Hf32 2.19 -4.04 16.97; F144 3.65 1.93 19.43; F149 2.15 -3.84 18.83; F160 5.85 -2.02 18.85"}, {"state": "HfF₂(hfac)₂", "formula": "HfC₁₀H₂O₄F₁₄", "bonded_neighbours_Å": {"Hf1": "F3 1.89, F2 1.89, O30 2.09, O16 2.09, O4 2.20, O18 2.20"}, "bader_charges_e": {"Hf1": 2.81, "F2": -0.7, "F3": -0.7, "O4": -1.22, "O16": -1.22, "O18": -1.22, "O30": -1.22}, "homo_lumo_gap_eV": {"r²SCAN+rVV10": 3.33, "HSE06-D3(BJ)": 4.17}, "positions_Å": "Hf1 8.13 10.56 8.05; F2 8.10 10.43 6.16; F3 6.39 10.01 8.55; O4 8.73 10.68 10.16; C5 9.61 10.05 10.81; C6 9.94 10.67 12.17; F7 10.44 11.90 11.98; F8 8.83 10.79 12.91; F9 10.83 9.96 12.86; C10 10.28 8.89 10.39; C11 9.98 8.32 9.17; C12 10.65 7.00 8.76; F13 9.71 6.07 8.55; F14 11.48 6.54 9.71; F15 11.34 7.17 7.64; O16 9.18 8.77 8.29; H17 10.99 8.43 11.05; O18 10.14 11.45 7.98; C19 10.55 12.58 8.35; C20 12.08 12.68 8.44; F21 12.52 11.81 9.37; F22 12.64 12.35 7.28; F23 12.50 13.90 8.79; C24 9.77 13.69 8.67; C25 8.39 13.62 8.58; C26 7.54 14.87 8.84; F27 6.72 14.65 9.87; F28 6.80 15.15 7.77; F29 8.29 15.94 9.13; O30 7.70 12.60 8.29; H31 10.24 14.62 8.95"}, {"state": "HfF₄", "formula": "HfF₄", "bonded_neighbours_Å": {"Hf1": "F5 1.89, F2 1.89, F4 1.89, F3 1.89"}, "bader_charges_e": {"Hf1": 2.78, "F5": -0.69}}]}, "run_times": ["r²SCAN+rVV10 relaxation in our DFT code, with the learned potential PET-MAD choosing the steps, 14 runs (160 to 191 atoms): 95 to 453 s each on 16 vCPUs (AMD EPYC, AMD EPYC 9755, Intel Xeon).", "r²SCAN+rVV10 single point in our DFT code, with a search for lower electronic states, 14 runs (160 to 191 atoms): 234 to 598 s each on 16 vCPUs (AMD EPYC, AMD EPYC 9755, Intel Xeon).", "search for low forms with the learned potential PET-MAD and D3(BJ), 7 runs (160 to 191 atoms): 2,213 to 6,279 s each on 16 vCPUs (AMD EPYC, Intel Xeon).", "search for low forms with the learned potential PET-MAD and D3(BJ) (165 atoms): 3,298 s on 32 vCPUs (AMD EPYC).", "rev-vdW-DF2 single point in our DFT code, with a search for lower electronic states, 5 runs (160 to 191 atoms): 113 to 202 s each on 16 vCPUs (AMD EPYC, AMD EPYC 9755, Intel Xeon).", "RPBE single point in our DFT code, with a search for lower electronic states, 5 runs (160 to 191 atoms): 76 to 244 s each on 16 vCPUs (AMD EPYC, AMD EPYC 9755).", "HSE06-D3(BJ) single point in our DFT code, with a search for lower electronic states (165 atoms): 26 s on one H100.", "ωB97M-V single point in our DFT code, with a search for lower electronic states (165 atoms): 86 s on one H100.", "HSE06-D3(BJ) single point in our DFT code, with a search for lower electronic states, 4 runs (160 to 191 atoms): 26 to 29 s each on one H200.", "ωB97M-V single point in our DFT code, with a search for lower electronic states, 4 runs (160 to 191 atoms): 71 to 130 s each on one H200.", "search for a molecule's low forms with the learned potential OrbMol-v2, 4 runs (2 to 31 atoms): 16 to 145 s each on 8 vCPUs (AMD EPYC, Intel Xeon).", "r²SCAN+rVV10 relaxation of a molecule in our DFT code, with the learned potential OrbMol-v2 choosing the steps, 4 runs (2 to 31 atoms): 12 to 43 s each on 16 vCPUs (AMD EPYC).", "r²SCAN+rVV10 single point of a molecule in our DFT code, with a search for lower electronic states, 2 runs (15 to 31 atoms): 29 to 65 s each on 16 vCPUs (AMD EPYC).", "rev-vdW-DF2 single point of a molecule in our DFT code, with a search for lower electronic states, 2 runs (15 to 31 atoms): 20 to 54 s each on 16 vCPUs (AMD EPYC).", "RPBE single point of a molecule in our DFT code, with a search for lower electronic states, 2 runs (15 to 31 atoms): 13 to 28 s each on 16 vCPUs (AMD EPYC).", "HSE06-D3(BJ) single point of a molecule in our DFT code, with a search for lower electronic states, 3 runs (5 to 31 atoms): 11 to 19 s each on one H200.", "ωB97M-V single point of a molecule in our DFT code, with a search for lower electronic states, 2 runs (15 to 31 atoms): 22 to 55 s each on one H200.", "r²SCAN+rVV10 single point of a molecule in our DFT code, with a search for lower electronic states, 2 runs (2 to 5 atoms): 32 to 57 s each on 8 vCPUs (AMD EPYC).", "rev-vdW-DF2 single point of a molecule in our DFT code, with a search for lower electronic states, 2 runs (2 to 5 atoms): 18 to 22 s each on 8 vCPUs (AMD EPYC).", "RPBE single point of a molecule in our DFT code, with a search for lower electronic states, 2 runs (2 to 5 atoms): 9 to 11 s each on 8 vCPUs (AMD EPYC).", "HSE06-D3(BJ) single point of a molecule in our DFT code, with a search for lower electronic states (2 atoms): 19 s on 8 vCPUs (AMD EPYC).", "ωB97M-V single point of a molecule in our DFT code, with a search for lower electronic states (2 atoms): 66 s on 8 vCPUs (AMD EPYC).", "ωB97M-V single point of a molecule in our DFT code, with a search for lower electronic states (5 atoms): 17 s on one H100.", "r²SCAN+rVV10 single point of the bulk crystal in our DFT code, with a search for lower electronic states (30 atoms): 32 s on 16 vCPUs (AMD EPYC).", "rev-vdW-DF2 single point of the bulk crystal in our DFT code, with a search for lower electronic states (30 atoms): 13 s on 16 vCPUs (AMD EPYC).", "RPBE single point of the bulk crystal in our DFT code, with a search for lower electronic states (30 atoms): 12 s on 16 vCPUs (AMD EPYC).", "HSE06-D3(BJ) single point of the bulk crystal in our DFT code, with a search for lower electronic states (30 atoms): 26 s on one H200.", "ωB97M-V single point of the bulk crystal in our DFT code, with a search for lower electronic states (30 atoms): 43 s on one H200."]}